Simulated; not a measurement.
{"what": "The least recoil energy that knocks Br off a surface, as in sputtering and in the ion step of plasma atomic layer etching", "surface": "bare Al(111), then modified (added Br: 4 in the cell, or 4.8 per nm²)", "kick": "It's given to the Br atom, along the outward normal.", "series": "Other records change the material, its ending, the modifier, its coverage, the kicked atoms or the angle.", "method": "Born–Oppenheimer molecular dynamics in plane-wave PAW DFT, with r²SCAN in VASP, a cutoff of 400 eV and no dipole correction. It has a shifted 2×2 mesh, Gaussian smearing of 0.2 eV, whose free energy it follows, and the PAW files Al and Br.", "search": "The kicked atoms are given one common velocity, and the rest start still, at 0 K. Velocity Verlet moves them on VASP's forces, with no thermostat and a time step that keeps each move under about 0.1 Å. As bonds stretch, the electrons are solved again from spin-polarised starts, and a lower state is taken. A trial near the threshold then goes back to about where that state became the lower. The energy that it still gains is added to the outward motion of the kicked atoms and their ligands. A trial ends once the leading atom has turned back, or has come clear, with whatever it carries, by 2.5 Å more than the covalent radii's sum and at least 4 Å, or by 0.8 Å less once it's over the whole slab and pulled by under 0.2 eV/Å. One that does neither in 1.6 ps or 700 steps, or that nears the slab's next image, counts as not leaving. One that is clear counts as leaving if it has energy to spare. That is its kinetic energy along the normal, less the binding that remains and the numerical drift of the total energy, of which a hot molecule, or one with atoms that weren't kicked, is charged only its rise's share. The binding comes from the slab and the fragment calculated apart, each neutral and as it stands. Kicks are tried until one that takes it off and one that doesn't lie within 6%. That assumes that a stronger kick never does less, which can fail where the atom runs into others or can take them with it. Where that seemed likely, a weaker kick was tried too.", "limits": "This is one site and one direction, and counts only the first flight. What leaves is taken to be neutral, and the electrons stay in their lowest state that was found. Their total spin is free to change, which a real flight may be too quick for, and would then cost more. There are no vibrations, which would spread the threshold, and no spin–orbit coupling, which would lower it for a heavy open-shell atom. It isn't the ion energy at which sputtering begins, since an ion passes on only part of its energy, and that has to be turned outwards.", "check_against_measurements": "Three thresholds in r²SCAN were checked against electron-beam damage. A threshold's largest part is the energy to free an atom, which was checked by 24 elements' cohesive energies, without zero-point or spin–orbit terms. In r²SCAN those are a mean of 0.36 eV (6%) off, and the differences between elements 0.51 eV (25%), of which 94% have the right sign. The three thresholds meet the marks that were set beforehand, but those differences miss theirs, of 20%, so a comparison between elemental solids is rough. Its bonds to other elements weren't checked.", "slab": "Al₆₀Br₄, over 83 Å². The slab was cut from the bulk crystal, with 5 atomic layers. The lowest 2 are held at the bulk's places. The modified layer is the lowest, in r²SCAN+rVV10 in our DFT code, of those that learned potentials proposed after 8,009 trial structures. A plasma leaves a layer that is less ordered, and often thicker. Its lattice is r²SCAN+rVV10's, from our DFT code. Its free atoms were relaxed in r²SCAN in VASP, to a largest force of 0.04 eV/Å.", "threshold_in_r²SCAN": {"eV": 3.85, "between_eV": [3.789, 3.912], "found": "as the middle of those two kicks, to within 1.6%", "the_Br_leaves_just_above_it_as": "Br₃Al"}, "the_kicked_atoms": {"about": "In r²SCAN, before the kick. Bonds are judged by distance, up to 1.25 times the covalent radii's sum, but none is counted between a compound's cations, and only one for an H on a non-metal. Bader's charges scatter by about 0.1 e between like atoms.", "kicked_mass_Da": 79.9, "depth_of_the_Br_under_the_highest_atom_Å": 0.0, "bonds_to_the_rest_Å": {"Br–Al": [2.3]}, "Bader_charges_e": {"the_kicked_Br": -0.77, "mean_of_the_atoms_that_hold_it": {"Al": 1.98}}}, "frozen_removal_energy": {"about": "The energy to take the kicked atoms far away with every atom frozen, theirs and the slab's, as single points on the r²SCAN structure. The slab and the free atoms are each neutral, and each the lowest that a few starting spins led to. The other methods start from r²SCAN's electronic states, and only rVV10 has long-range dispersion. Nothing relaxes, so it's more than a desorption energy.", "eV": {"r²SCAN": 4.0, "r²SCAN+rVV10": 4.12, "PBEsol": 4.01, "RPBE": 3.51}, "the_methods": "agree that it costs energy", "spread_eV": 0.62, "spread_%_of_r²SCAN's": 15.4, "moments_in_r²SCAN_μB": {"free Br": 1, "the slab that is left": 0.0}}, "trials_in_r²SCAN": [{"kick_eV": 2.935, "outcome": "the Br turned back", "after_fs": 329, "steps_calculated": 87, "highest_rise_Å": 2.77, "drift_of_the_total_energy_%_of_the_kick": -1.0}, {"kick_eV": 3.789, "outcome": "the Br turned back", "after_fs": 452, "steps_calculated": 120, "highest_rise_Å": 3.49, "gained_by_changes_of_spin_state_eV": 0.02, "drift_of_the_total_energy_%_of_the_kick": -1.7}, {"kick_eV": 3.912, "outcome": "Br₃Al leaves", "after_fs": 369, "steps_calculated": 99, "highest_rise_Å": 4.15, "kinetic_energy_along_the_normal_eV": 0.26, "binding_that_remains_eV": 0.1, "spare_eV": 0.17, "gained_by_changes_of_spin_state_eV": 0.02, "drift_of_the_total_energy_%_of_the_kick": -0.6}, {"kick_eV": 4.039, "outcome": "Br₂Al leaves", "after_fs": 1062, "steps_calculated": 277, "highest_rise_Å": 4.37, "drift_of_the_total_energy_%_of_the_kick": -1.8}, {"kick_eV": 4.305, "outcome": "Br₂Al leaves", "after_fs": 385, "steps_calculated": 107, "highest_rise_Å": 4.92, "kinetic_energy_along_the_normal_eV": 0.46, "binding_that_remains_eV": 0.08, "spare_eV": 0.39, "gained_by_changes_of_spin_state_eV": 0.04, "drift_of_the_total_energy_%_of_the_kick": -0.6}, {"kick_eV": 4.892, "outcome": "Br₂Al leaves", "after_fs": 281, "steps_calculated": 83, "highest_rise_Å": 4.98, "kinetic_energy_along_the_normal_eV": 0.96, "binding_that_remains_eV": 0.08, "spare_eV": 0.9, "gained_by_changes_of_spin_state_eV": 0.01, "drift_of_the_total_energy_%_of_the_kick": -0.8}, {"kick_eV": 5.907, "outcome": "Br₂Al leaves", "after_fs": 266, "steps_calculated": 82, "highest_rise_Å": 5.35, "kinetic_energy_along_the_normal_eV": 1.4, "binding_that_remains_eV": 0.05, "spare_eV": 1.37, "gained_by_changes_of_spin_state_eV": 0.03, "drift_of_the_total_energy_%_of_the_kick": -0.3}], "the_slowest_flight_that_left": {"about": "In r²SCAN, after the kick of 3.912 eV. The rise, the kinetic energy and the pull are along the normal, for the centre of mass of the kicked atoms with any ligands that hung on them, less any that have broken away. Their moment is that within the PAW spheres, which hold only part of it.", "columns": ["fs", "rise_Å", "kinetic_energy_eV", "the_cell's_potential_energy_eV", "pull_back_eV_per_Å", "moment_μB"], "rows": [[16.99, 0.52, 3.6, 0.26, 1.12, 0.0], [36.05, 1.05, 2.84, 0.63, 1.65, 0.0], [57.65, 1.56, 1.94, 0.93, 1.69, 0.0], [81.03, 2.02, 1.37, 1.43, 0.6, 0.0], [108.3, 2.5, 1.19, 1.86, 0.85, 0.06], [143.36, 3.01, 0.55, 2.28, 1.15, 0.08], [194.0, 3.53, 0.39, 2.29, 0.69, 0.09], [271.92, 4.02, 0.14, 2.34, 0.39, 0.06]], "hardest_pull_eV_per_Å": 1.76, "at_a_rise_of_Å": 1.31, "as_Br₃Al_comes_clear": {"angle_from_the_normal_deg": 32, "kinetic_energy_of_its_sideways_motion_eV": 0.1, "kinetic_energy_of_its_rotation_and_vibration_eV": 1.54, "kinetic_energy_of_the_slab_eV": 0.58, "largest_move_of_an_atom_of_the_slab_Å": 0.37}}, "least_energy_of_a_particle_that_could_give_the_kick": {"about": "By the kinematics of one elastic head-on collision, from the r²SCAN threshold. They hold only for one direct hit from behind the atom, as by an electron that has crossed a thin foil, and aren't thresholds for a plasma's ions.", "an_ion_eV": {"He": 21.2, "Ne": 5.98, "Ar": 4.33, "Kr": 3.85, "Xe": 4.09}, "an_electron_keV": 125.0}, "tests_of_the_method": {"The frozen removal energy in r²SCAN on a shifted 4×4 mesh": {"eV": 4.0, "difference_eV": -0.01, "difference_%": -0.2}}, "structure": {"about": "In Å, with atoms counted from 0.", "cell": [[9.77, 0.0, 0.0], [-4.885, 8.461, 0.0], [0.0, 0.0, 26.7]], "symbols": ["Al", "Al", "Al", "Al", "Al", "Al", "Al", "Al", "Al", "Al", "Al", "Al", "Al", "Al", "Al", "Al", "Al", "Al", "Al", "Al", "Al", "Al", "Al", "Al", "Al", "Al", "Al", "Al", "Al", "Al", "Al", "Al", "Al", "Al", "Al", "Al", "Al", "Al", "Al", "Al", "Al", "Al", "Al", "Al", "Al", "Al", "Al", "Al", "Al", "Al", "Al", "Al", "Al", "Al", "Al", "Al", "Al", "Al", "Al", "Al", "Br", "Br", "Br", "Br"], "positions": [[-1.628, 2.82, 2.0], [-1.628, 5.64, 2.0], [-4.071, 7.051, 2.0], [0.814, 1.41, 2.0], [0.814, 4.23, 2.0], [3.256, 0.0, 2.0], [3.256, 2.82, 2.0], [3.256, 5.64, 2.0], [0.814, 7.051, 2.0], [5.699, 1.41, 2.0], [5.699, 4.23, 2.0], [8.141, 0.0, 2.0], [-0.814, 1.41, 4.303], [-0.814, 4.23, 4.303], [-3.256, 5.64, 4.303], [1.628, 0.0, 4.303], [1.628, 2.82, 4.303], [-0.814, 7.051, 4.303], [4.071, 1.41, 4.303], [4.071, 4.23, 4.303], [1.628, 5.64, 4.303], [6.513, 0.0, 4.303], [6.513, 2.82, 4.303], [4.071, 7.051, 4.303], [-0.031, -0.027, 6.665], [-0.014, 2.808, 6.657], [-2.437, 4.213, 6.678], [-2.434, 7.03, 6.662], [2.438, 1.369, 6.661], [0.0, 5.636, 6.702], [4.876, -0.017, 6.694], [4.887, 2.785, 6.678], [2.418, 4.213, 6.659], [2.431, 7.045, 6.68], [7.321, 1.383, 6.655], [4.869, 5.614, 6.645], [-4.072, 7.034, 9.017], [0.792, 1.399, 9.017], [-1.628, 2.777, 9.02], [-1.636, 5.627, 9.027], [3.299, -0.016, 9.109], [0.808, 4.213, 9.035], [0.824, 7.057, 9.125], [5.694, 1.376, 9.1], [3.25, 2.816, 9.005], [3.238, 5.637, 9.013], [8.11, 0.018, 9.114], [5.688, 4.214, 8.999], [-3.252, 5.659, 11.376], [-0.821, 6.943, 11.44], [1.629, 2.8, 11.354], [1.615, 5.55, 11.374], [4.077, 1.514, 11.396], [4.064, 4.241, 11.374], [1.639, 0.001, 11.304], [-0.794, 1.415, 11.56], [-0.813, 4.192, 11.371], [8.94, -1.306, 13.842], [4.071, 7.016, 11.273], [6.506, 2.902, 11.318], [3.711, 9.535, 14.163], [7.213, -2.47, 14.818], [10.978, -1.855, 14.769], [-0.122, 8.524, 13.296]], "held_atoms": [0, 1, 2, 3, 4, 5, 6, 7, 8, 9, 10, 11, 12, 13, 14, 15, 16, 17, 18, 19, 20, 21, 22, 23], "kicked_atoms": [61], "direction_of_the_kick": [0, 0, 1], "moves_of_over_0.2_Å_by_the_end_of_the_trial_at_3.912_eV": {"Al 54": [-0.05, -0.22, 0.08], "Al 55": [-0.04, -0.22, -0.26], "Al 57": [0.43, 0.86, 2.8], "Al 58": [-0.15, -0.12, 0.14], "Al 59": [0.06, -0.28, 0.06], "Br 60": [-0.44, -0.41, 1.17], "Br 61": [2.8, 2.49, 3.91], "Br 62": [-1.49, -0.66, 1.25], "Br 63": [-0.22, -0.23, 0.18]}}, "run_times": ["r²SCAN relaxation in VASP (64 atoms): 638 s on 32 vCPUs (AMD EPYC).", "single point in VASP (r²SCAN), 9 runs (60 to 64 atoms): 191 to 861 s each on 32 vCPUs (AMD EPYC, Intel Xeon).", "single points of a free atom or molecule in VASP, in several spin states (r²SCAN), 6 runs (1 to 4 atoms): 54 to 74 s each on 16 vCPUs (AMD EPYC).", "a leg of a r²SCAN trajectory in VASP, 8 runs (64 atoms): 4,125 to 9,043 s each on 32 vCPUs (AMD EPYC, Intel Xeon).", "single points in VASP (r²SCAN, r²SCAN+rVV10, PBEsol, RPBE), 2 runs (63 to 64 atoms): 300 to 315 s each on 32 vCPUs (AMD EPYC).", "single points of a free atom or molecule in VASP, in several spin states (r²SCAN, r²SCAN+rVV10, PBEsol, RPBE) (1 atoms): 83 s on 16 vCPUs (AMD EPYC).", "r²SCAN single point in VASP, with Bader's charges by critic2 (64 atoms): 259 s on 32 vCPUs (AMD EPYC)."]}